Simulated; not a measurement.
{"formula": "SrPbSn2Br8", "space_group": "P2/m", "property": "refractive index and optical absorption", "method": {"name": "r²SCAN+rVV10 by independent particles, moved to HSE06's gap, without excitons, local fields, phonons or spin–orbit coupling", "program": "dft", "known_error": "In our tests on 54 crystals with direct gaps over 1.2 eV, it missed the refractive index measured below the gap by 3% on average, while Abbe numbers were about a quarter too high, and absorption near the edge was often only half the measured."}, "notes": ["If p, d or f levels of Pb form a band edge, spin–orbit coupling mixes them, which can brighten a weak or forbidden transition, though not one that parity forbids, and can shrink the spread between polarisations.", "The onsets share the error of HSE06's gap. In our tests on ten halides of Tl or Pb, HSE06 without spin–orbit coupling missed the measured gap by 0.3 eV on average, either way.", "In our tests on five halides of Tl or Pb, HSE06's gap with the coupling was 0.4 to 1.0 eV narrower than the measured one.", "Coordinates of k are in the reciprocal axes of the conventional cell.", "The remaining notes are on the crystal's structure and ground state.", "Without spin–orbit coupling, the gap in r²SCAN+rVV10 of a halide of Tl or Pb is typically about 10% too narrow.", "With spin–orbit coupling a gap in r²SCAN+rVV10 is usually too narrow, so it needn't be nearer the real one than the gap without."], "caution": "Some of these results are doubtful; see the notes after them.", "structure": {"cell": {"a": 6.779, "b": 8.926, "c": 7.052, "beta": 90.22}, "sites": [["Sr", "1a", 0, 0, 0], ["Pb", "1b", 0, 0.5, 0], ["Sn", "2l", 0.5, 0.251, 0.5], ["Br", "2m", 0.2507, 0, 0.6429], ["Br", "2n", 0.2492, 0.5, 0.6447], ["Br", "4o", 0.2571, 0.2515, 0.1496]], "relaxed_in": "r²SCAN+rVV10", "starting_structure": "a calculated one from the Alexandria database"}, "values": {"refractive_index_at_long_wavelengths": 2.14, "electronic_permittivity": 4.57, "refractive_index_at_589_nm": 2.26, "refractive_index_at_589_nm_by_polarisation": {"at 42° from c": 2.24, "along b": 2.26, "at 42° from a": 2.29}, "birefringence_at_long_wavelengths": 0.036, "birefringence_at_589_nm": 0.049, "abbe_number": 11, "onset_of_direct_absorption_at_1_per_μm_eV": 3.35, "onset_above_band_gap_eV": 0.46, "onset_of_direct_absorption_at_10_per_μm_eV": 3.51, "direct_absorption_at_589_nm_per_μm": 0, "efficiency_of_an_ideal_solar_cell_0.5_μm_thick_by_direct_absorption_percent": 1.8}, "ground_state": {"method": "r²SCAN+rVV10", "program": "dft", "energy_above_hull_meV_per_atom": 57, "magnetic_order": "none"}, "notes_on_the_results": {"notes": ["Every transition is moved up by 0.48 eV, which makes the least direct gap 3.17 eV, as in HSE06. The band gap in HSE06 is 2.88 eV, and without phonons nothing is absorbed between the two.", "The transition across r²SCAN+rVV10's least direct gap, at a point near k = (0.31, 0, 0.04), is weak: its Kane energy 2|p|²/m is 0.04 eV, as a mean over polarisations. The first transition at that point whose mean Kane energy is 1 eV or more lies 0.43 eV higher.", "Some polarisation reaches 1 per μm at 3.33 eV, and at 3.45 eV all of them do, a spread of 0.12 eV. The first polarisation lies at 38° from c and the last along b, 90° apart.", "Up to 10 eV, the mean ε₂, smoothed by 0.1 eV, has peaks of 3.1 at 3.7 eV and 8.2 at 5.4 eV.", "Sunlight (AM1.5G) offers 2.5 mA/cm² above the band gap of 2.88 eV, of which a film 500 nm thick on a mirror, with no reflection at its front, absorbs 0.8 by direct transitions. With only the radiative loss of a perfect absorber with that gap, a film's efficiency would be 1.8%.", "Spin–orbit coupling, which is left out, narrows the least direct gap by 0.35 eV, and may move the onsets by as much. A solar cell's efficiency could be far from this one."]}, "run_times": {"this_property": ["HSE06 single point with band energies (12 atoms, 24 k-points, bands at 7 k-points): 31 s on 16 vCPUs (Intel Xeon).", "r²SCAN+rVV10 single point with independent-particle optics (12 atoms, 36 k-points, 18-point k-mesh for the optics, 132 bands, k·p interpolation between the k-points): 96 s on 4 vCPUs (Intel Xeon).", "r²SCAN+rVV10 single point with independent-particle optics (12 atoms, 36 k-points, 1 k-point for the optics, 35 empty bands): 47 s on 4 vCPUs (Intel Xeon).", "Together these used 18 vCPU-minutes."]}}